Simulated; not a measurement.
{"formula": "KCu2TaSe4", "space_group": "Ama2", "property": "infrared spectrum", "method": {"name": "r²SCAN+rVV10, from the harmonic vibrations at Γ and the Born charges, with the response to a field in r²SCAN", "program": "dft", "known_error": "In our tests of r²SCAN on 200 measured infrared and Raman lines of 41 crystals, half of the frequencies were within 1.6% and nine in ten within 7%, soft ones worst, but no intensity was compared with a measurement."}, "notes": ["By symmetry, the optical modes are 9A2, seen in Raman spectra alone; and 13A1 + 9B1 + 14B2, seen in both Raman and infrared spectra.", "Only a few kinds of bond are examined in naming a mode's motion, so it may also stretch others.", "The lines are at their harmonic, transverse frequencies. Stability away from Γ wasn't calculated. Intensities are areas, averaged over directions and for a mole of the formula as it's written. A relative one has the largest as 100, and is null where symmetry forbids the line. Brackets give the direction of the field that is absorbed. Only the main shares of the kinetic energy are given.", "The values leave out spin–orbit coupling.", "The remaining notes are on the crystal's structure and ground state.", "r²SCAN+rVV10 puts Cu's and Ag's filled d levels too high, so such a compound's gap is typically 0.6 to 1.1 eV too narrow, and can close."], "values": {"infrared_active_lines": 36, "strongest_line_cm-1": 290, "its_intensity_km_per_mol": 83.9, "total_intensity_km_per_mol": 485, "highest_polar_longitudinal_frequency_cm-1": 297, "lines": [{"frequency_cm-1": 34, "symmetry": "B1 (∥ a)", "relative_intensity": 20, "raman_active": true, "kinetic_energy": "Se 61%, K 22%, Cu 15%"}, {"frequency_cm-1": 39, "symmetry": "A2", "relative_intensity": null, "raman_active": true, "kinetic_energy": "Se 79%"}, {"frequency_cm-1": 45, "symmetry": "B2 (∥ b)", "relative_intensity": 0, "raman_active": true, "kinetic_energy": "Se 50%, Ta 35%"}, {"frequency_cm-1": 47, "symmetry": "B1 (∥ a)", "relative_intensity": 47, "raman_active": true, "kinetic_energy": "K 70%, Se 18%"}, {"frequency_cm-1": 48, "symmetry": "A2", "relative_intensity": null, "raman_active": true, "kinetic_energy": "K 82%"}, {"frequency_cm-1": 62, "symmetry": "A1 (∥ c)", "relative_intensity": 0, "raman_active": true, "kinetic_energy": "Se 38%, Cu 30%, K 18%"}, {"frequency_cm-1": 65, "symmetry": "A2", "relative_intensity": null, "raman_active": true, "kinetic_energy": "Se 54%, Cu 33%"}, {"frequency_cm-1": 70, "symmetry": "B1 (∥ a)", "relative_intensity": 1, "raman_active": true, "kinetic_energy": "Se 58%, Cu 41%"}, {"frequency_cm-1": 71, "symmetry": "A1 (∥ c)", "relative_intensity": 18, "raman_active": true, "kinetic_energy": "K 50%, Se 24%, Cu 17%"}, {"frequency_cm-1": 73, "symmetry": "B2 (∥ b)", "relative_intensity": 2, "raman_active": true, "kinetic_energy": "Cu 39%, Se 36%, K 23%"}, {"frequency_cm-1": 75, "symmetry": "A2", "relative_intensity": null, "raman_active": true, "kinetic_energy": "Cu 46%, Se 39%"}, {"frequency_cm-1": 78, "symmetry": "B2 (∥ b)", "relative_intensity": 36, "raman_active": true, "kinetic_energy": "K 86%"}, {"frequency_cm-1": 84, "symmetry": "B1 (∥ a)", "relative_intensity": 0, "raman_active": true, "kinetic_energy": "Se 79%"}, {"frequency_cm-1": 85, "symmetry": "A1 (∥ c)", "relative_intensity": 0, "raman_active": true, "kinetic_energy": "K 63%, Se 21%"}, {"frequency_cm-1": 87, "symmetry": "B2 (∥ b)", "relative_intensity": 41, "raman_active": true, "kinetic_energy": "K 78%"}, {"frequency_cm-1": 91, "symmetry": "A1 (∥ c)", "relative_intensity": 31, "raman_active": true, "kinetic_energy": "K 59%, Se 18%"}, {"frequency_cm-1": 98, "symmetry": "A2", "relative_intensity": null, "raman_active": true, "kinetic_energy": "Se 65%, Ta 27%"}, {"frequency_cm-1": 112, "symmetry": "B2 (∥ b)", "relative_intensity": 6, "raman_active": true, "kinetic_energy": "Se 45%, Ta 34%, Cu 16%"}, {"frequency_cm-1": 118, "symmetry": "A1 (∥ c)", "relative_intensity": 1, "raman_active": true, "kinetic_energy": "Se 44%, Ta 30%, Cu 23%"}, {"frequency_cm-1": 121, "symmetry": "B1 (∥ a)", "relative_intensity": 2, "raman_active": true, "kinetic_energy": "Se 56%, Cu 23%, Ta 21%"}, {"frequency_cm-1": 136, "symmetry": "A1 (∥ c)", "relative_intensity": 0, "raman_active": true, "kinetic_energy": "Se 61%, Ta 24%"}, {"frequency_cm-1": 140, "symmetry": "B2 (∥ b)", "relative_intensity": 0, "raman_active": true, "kinetic_energy": "Cu 53%, Se 43%"}, {"frequency_cm-1": 142, "symmetry": "B2 (∥ b)", "relative_intensity": 1, "raman_active": true, "kinetic_energy": "Se 50%, Cu 33%, Ta 17%"}, {"frequency_cm-1": 148, "symmetry": "A2", "relative_intensity": null, "raman_active": true, "kinetic_energy": "Se 55%, Cu 35%", "motion": "stretches Cu–Se"}, {"frequency_cm-1": 153, "symmetry": "A1 (∥ c)", "relative_intensity": 0, "raman_active": true, "kinetic_energy": "Cu 58%, Se 39%", "motion": "stretches Cu–Se"}, {"frequency_cm-1": 157, "symmetry": "B2 (∥ b)", "relative_intensity": 0, "raman_active": true, "kinetic_energy": "Se 53%, Cu 39%", "motion": "stretches Cu–Se"}, {"frequency_cm-1": 161, "symmetry": "B1 (∥ a)", "relative_intensity": 0, "raman_active": true, "kinetic_energy": "Cu 65%, Se 31%", "motion": "stretches Cu–Se"}, {"frequency_cm-1": 167, "symmetry": "A1 (∥ c)", "relative_intensity": 5, "raman_active": true, "kinetic_energy": "Se 67%, Cu 31%", "motion": "stretches Cu–Se"}, {"frequency_cm-1": 171, "symmetry": "B2 (∥ b)", "relative_intensity": 1, "raman_active": true, "kinetic_energy": "Cu 52%, Se 44%", "motion": "stretches Cu–Se"}, {"frequency_cm-1": 181, "symmetry": "A2", "relative_intensity": null, "raman_active": true, "kinetic_energy": "Se 70%, Cu 30%", "motion": "stretches Cu–Se"}, {"frequency_cm-1": 182, "symmetry": "A1 (∥ c)", "relative_intensity": 10, "raman_active": true, "kinetic_energy": "Se 76%, Cu 23%", "motion": "stretches Cu–Se"}, {"frequency_cm-1": 185, "symmetry": "B1 (∥ a)", "relative_intensity": 0, "raman_active": true, "kinetic_energy": "Se 50%, Cu 49%", "motion": "stretches Cu–Se"}, {"frequency_cm-1": 190, "symmetry": "A2", "relative_intensity": null, "raman_active": true, "kinetic_energy": "Se 64%, Cu 36%", "motion": "stretches Cu–Se"}, {"frequency_cm-1": 190, "symmetry": "B2 (∥ b)", "relative_intensity": 2, "raman_active": true, "kinetic_energy": "Se 53%, Cu 47%", "motion": "stretches Cu–Se"}, {"frequency_cm-1": 195, "symmetry": "B1 (∥ a)", "relative_intensity": 5, "raman_active": true, "kinetic_energy": "Cu 60%, Se 40%", "motion": "stretches Cu–Se"}, {"frequency_cm-1": 195, "symmetry": "A1 (∥ c)", "relative_intensity": 9, "raman_active": true, "kinetic_energy": "Cu 53%, Se 47%", "motion": "stretches Cu–Se"}, {"frequency_cm-1": 196, "symmetry": "B2 (∥ b)", "relative_intensity": 0, "raman_active": true, "kinetic_energy": "Cu 50%, Se 49%", "motion": "stretches Cu–Se"}, {"frequency_cm-1": 253, "symmetry": "A1 (∥ c)", "relative_intensity": 0, "raman_active": true, "kinetic_energy": "Se 97%", "motion": "stretches Ta–Se"}, {"frequency_cm-1": 256, "symmetry": "B2 (∥ b)", "relative_intensity": 0, "raman_active": true, "kinetic_energy": "Se 91%", "motion": "stretches Ta–Se"}, {"frequency_cm-1": 280, "symmetry": "A1 (∥ c)", "relative_intensity": 66, "raman_active": true, "kinetic_energy": "Se 61%, Ta 32%", "motion": "stretches Ta–Se"}, {"frequency_cm-1": 280, "symmetry": "B2 (∥ b)", "relative_intensity": 46, "raman_active": true, "kinetic_energy": "Se 61%, Ta 33%", "motion": "stretches Ta–Se"}, {"frequency_cm-1": 282, "symmetry": "A2", "relative_intensity": null, "raman_active": true, "kinetic_energy": "Se 61%, Ta 35%", "motion": "stretches Ta–Se"}, {"frequency_cm-1": 286, "symmetry": "B1 (∥ a)", "relative_intensity": 78, "raman_active": true, "kinetic_energy": "Se 60%, Ta 34%", "motion": "stretches Ta–Se"}, {"frequency_cm-1": 290, "symmetry": "A1 (∥ c)", "relative_intensity": 100, "raman_active": true, "kinetic_energy": "Se 59%, Ta 37%", "motion": "stretches Ta–Se"}, {"frequency_cm-1": 293, "symmetry": "B2 (∥ b)", "relative_intensity": 43, "raman_active": true, "kinetic_energy": "Se 57%, Ta 37%", "motion": "stretches Ta–Se"}]}, "structure": {"cell": {"a": 7.635, "b": 18.838, "c": 5.633}, "sites": [["K", "4b", 0.25, 0.1825, 0], ["Cu", "4a", 0, 0, 0.2606], ["Cu", "4b", 0.25, 0.3926, 0.243], ["Ta", "4b", 0.25, 0.3902, 0.743], ["Se", "4b", 0.25, 0.2871, 0.492], ["Se", "4b", 0.25, 0.4972, 0.4941], ["Se", "8c", 0.0084, 0.1081, 0.4924]], "relaxed_in": "r²SCAN+rVV10", "starting_structure": "a measured one from the Crystallography Open Database"}, "ground_state": {"method": "r²SCAN+rVV10", "program": "dft", "energy_above_hull_meV_per_atom": 0, "magnetic_order": "none"}, "notes_on_the_results": {"notes": ["The Born charges, as means over directions and each element's atoms, are 1.48 for K, 0.26 for Cu, 1.86 for Ta and −0.96 for Se. A line's dipole needn't follow from the mean Born charges, since their principal values run from 1.15 to 2.94 for Ta and from −2.67 to −0.19 for Se."]}, "run_times": {"this_property": ["r²SCAN+rVV10 finite-difference Γ-point phonons with their ground state (16 atoms, 48 k-points): 13 s on one H100 GPU.", "r²SCAN DFPT permittivity and Born charges with their ground state (16 atoms, 48 k-points, further k-points of its own for the field's response): 5 s on one H100 GPU.", "Together these used 18 s of an H100."]}}